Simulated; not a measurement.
{"formula": "In5GaF8", "space_group": "I-4", "property": "electric field gradients and quadrupole couplings", "method": {"name": "r²SCAN", "program": "dft", "known_error": "In our tests on 74 crystals, 83 quadrupole couplings of various elements lay typically 10% from the measured ones, and within 25% four times in five, though small ones can be far off."}, "notes": ["The gradients are for atoms at rest. Vzz is the tensor's principal value of largest size. A coupling is the size of eQVzz/h, for the isotope's tabulated quadrupole moment Q (Stone, IAEA, INDC(NDS)-0833, 2021). A site's number counts its element's sites in the structure's order.", "Spin–orbit coupling is left out, which can move the gradients at and beside In. In our tests it moved some heavy elements' by next to nothing, and Bi's in Bi₂Se₃ by over half.", "The remaining notes are on the crystal's structure and ground state.", "The gap of a halide in r²SCAN is typically 25 to 35% too narrow, by our tests."], "values": {"sites": {"In1": {"Vzz_1e21_V_per_m2": 0.067, "asymmetry": 0.0, "isotope": "115In", "quadrupole_coupling_size_MHz": 1.25, "highest_NQR_line_MHz": 0.208}, "In2": {"Vzz_1e21_V_per_m2": -13.2, "asymmetry": 0.04, "isotope": "115In", "quadrupole_coupling_size_MHz": 247, "highest_NQR_line_MHz": 41.1}, "Ga": {"Vzz_1e21_V_per_m2": 0.75, "asymmetry": 0.0, "Vzz_axis": "along c", "isotope": "69Ga", "quadrupole_coupling_size_MHz": 3.11, "highest_NQR_line_MHz": 1.55}, "F1": {"Vzz_1e21_V_per_m2": -3.3, "asymmetry": 0.23}, "F2": {"Vzz_1e21_V_per_m2": 11.6, "asymmetry": 0.05}}}, "structure": {"cell": {"a": 7.323, "c": 10.393}, "sites": [["In", "2a", 0, 0, 0], ["In", "8g", 0.0167, 0.2429, 0.6229], ["Ga", "2c", 0, 0.5, 0.25], ["F", "8g", 0.0144, 0.3103, 0.8444], ["F", "8g", 0.0713, 0.313, 0.1532]], "relaxed_in": "r²SCAN", "starting_structure": "a calculated one from the Alexandria database"}, "ground_state": {"method": "r²SCAN", "program": "dft", "energy_above_hull_meV_per_atom": 87, "magnetic_order": "none"}, "notes_on_the_results": {"notes": ["By Löwdin's projections, Ga's p orbital along the axis of Vzz holds 0.36 electrons, and the two across it 0.36 each on average. These counts move charge from anions to cations, so they compare only between sites with like neighbours, and to about 0.03 electron. In our tests an imbalance of under 0.2 electron followed the gradient poorly."]}, "run_times": {"this_property": ["r²SCAN single point with electric field gradients (14 atoms, 5×5×5 k-mesh): 15 s on 4 vCPUs (AMD EPYC).", "r²SCAN single point (14 atoms, 5×5×5 k-mesh): 20 s on 4 vCPUs (AMD EPYC).", "Together these used 2.3 vCPU-minutes."]}}